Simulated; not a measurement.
{"formula": "C20H10F8O4", "space_group": "P-1", "property": "electric field gradients and quadrupole couplings", "method": {"name": "r²SCAN+rVV10", "program": "dft", "known_error": "In our tests on 74 crystals, 83 quadrupole couplings of various elements lay typically 10% from the measured ones, and within 25% four times in five, though small ones can be far off."}, "notes": ["The gradients are for atoms at rest. Vzz is the tensor's principal value of largest size. A coupling is the size of eQVzz/h, for the isotope's tabulated quadrupole moment Q (Stone, IAEA, INDC(NDS)-0833, 2021). A site's number counts its element's sites in the structure's order.", "Our tests had no ²H. Where water or a CH₃, NH₃ or NH₄ group turns, a measured coupling is an average, and can be far smaller.", "The remaining notes are on the crystal's structure and ground state.", "In a crystal of molecules, the gap in r²SCAN+rVV10 was typically 35 to 45% narrower than by G₀W₀ in our tests."], "caution": "Some of these results are doubtful; see the notes after them.", "values": {"sites": {"C1": {"Vzz_1e21_V_per_m2": 4.15, "asymmetry": 0.25}, "C2": {"Vzz_1e21_V_per_m2": 2.66, "asymmetry": 0.69}, "C3": {"Vzz_1e21_V_per_m2": 4.15, "asymmetry": 0.67}, "C4": {"Vzz_1e21_V_per_m2": 4.65, "asymmetry": 0.51}, "C5": {"Vzz_1e21_V_per_m2": 4.1, "asymmetry": 0.67}, "C6": {"Vzz_1e21_V_per_m2": -3.61, "asymmetry": 0.81}, "C7": {"Vzz_1e21_V_per_m2": 1.73, "asymmetry": 0.29}, "C8": {"Vzz_1e21_V_per_m2": 4.14, "asymmetry": 0.65}, "C9": {"Vzz_1e21_V_per_m2": 1.37, "asymmetry": 0.09}, "C10": {"Vzz_1e21_V_per_m2": 4.16, "asymmetry": 0.68}, "H1": {"Vzz_1e21_V_per_m2": 2.71, "asymmetry": 0.03, "isotope": "2H", "quadrupole_coupling_size_MHz": 0.187, "highest_NQR_line_MHz": 0.142}, "H2": {"Vzz_1e21_V_per_m2": 2.69, "asymmetry": 0.06, "isotope": "2H", "quadrupole_coupling_size_MHz": 0.186, "highest_NQR_line_MHz": 0.142}, "H3": {"Vzz_1e21_V_per_m2": 2.89, "asymmetry": 0.06, "isotope": "2H", "quadrupole_coupling_size_MHz": 0.2, "highest_NQR_line_MHz": 0.153}, "H4": {"Vzz_1e21_V_per_m2": 2.78, "asymmetry": 0.06, "isotope": "2H", "quadrupole_coupling_size_MHz": 0.192, "highest_NQR_line_MHz": 0.147}, "H5": {"Vzz_1e21_V_per_m2": 2.68, "asymmetry": 0.05, "isotope": "2H", "quadrupole_coupling_size_MHz": 0.185, "highest_NQR_line_MHz": 0.141}, "O1": {"Vzz_1e21_V_per_m2": -13.7, "asymmetry": 0.14, "Vzz_axis": "at 89° to its shortest bond (to C)", "isotope": "17O", "quadrupole_coupling_size_MHz": 8.47, "highest_NQR_line_MHz": 2.53}, "O2": {"Vzz_1e21_V_per_m2": 16.0, "asymmetry": 0.38, "Vzz_axis": "at 34° to its shortest bond (to C)", "isotope": "17O", "quadrupole_coupling_size_MHz": 9.88, "highest_NQR_line_MHz": 2.89}, "F1": {"Vzz_1e21_V_per_m2": 28.5, "asymmetry": 0.14}, "F2": {"Vzz_1e21_V_per_m2": 28.4, "asymmetry": 0.15}, "F3": {"Vzz_1e21_V_per_m2": 28.3, "asymmetry": 0.15}, "F4": {"Vzz_1e21_V_per_m2": 28.5, "asymmetry": 0.15}}}, "structure": {"cell": {"a": 4.45, "b": 5.555, "c": 17.761, "alpha": 93.5, "beta": 95.01, "gamma": 102.27}, "sites": [["C", "2i", 0.0621, 0.1125, 0.4837], ["C", "2i", 0.2707, 0.1261, 0.4327], ["C", "2i", 0.303, 0.5344, 0.1128], ["C", "2i", 0.2879, 0.4526, 0.6892], ["C", "2i", 0.3092, 0.7125, 0.8106], ["C", "2i", 0.3893, 0.3608, 0.4014], ["C", "2i", 0.3872, 0.3383, 0.0748], ["C", "2i", 0.4078, 0.6044, 0.1885], ["C", "2i", 0.3966, 0.5179, 0.7715], ["C", "2i", 0.4159, 0.7831, 0.8859], ["H", "2i", 0.0164, 0.7228, 0.4983], ["H", "2i", 0.0371, 0.4177, 0.6792], ["H", "2i", 0.3023, 0.2821, 0.0161], ["H", "2i", 0.3558, 0.9661, 0.414], ["H", "2i", 0.3668, 0.2921, 0.6673], ["O", "2i", 0.3143, 0.5549, 0.4169], ["O", "2i", 0.4047, 0.6642, 0.6483], ["F", "2i", 0.1166, 0.6606, 0.0767], ["F", "2i", 0.1188, 0.8352, 0.7747], ["F", "2i", 0.3123, 0.7919, 0.223], ["F", "2i", 0.3208, 0.9702, 0.9207]], "relaxed_in": "r²SCAN+rVV10", "starting_structure": "a measured one from the Crystallography Open Database"}, "ground_state": {"method": "r²SCAN+rVV10", "program": "dft", "energy_above_hull_meV_per_atom": 333, "magnetic_order": "none"}, "notes_on_the_results": {"notes": ["By Löwdin's projections, O1's p orbital along the axis of Vzz holds 1.81 electrons, and the two across it 1.49 each on average; O2's p orbital along the axis of Vzz holds 1.26 electrons, and the two across it 1.71 each on average. These counts move charge from anions to cations, so they compare only between sites with like neighbours, and to about 0.03 electron. In our tests such counts followed large changes of a gradient, but not always those of about 10%.", "Where the asymmetry is near 1, Vzz's sign and axis say little.", "The remaining notes are on the crystal's structure and ground state.", "Its volume ends 10% smaller and its cell's a ends 13% shorter than in the measured structure from which it began. The calculation leaves out thermal and zero-point expansion."]}, "run_times": {"this_property": ["r²SCAN+rVV10 single point with electric field gradients (42 atoms, 98 k-points): 19 s on 16 vCPUs (AMD EPYC).", "r²SCAN+rVV10 single point (42 atoms, 98 k-points): 29 s on 16 vCPUs (AMD EPYC).", "Together these used 13 vCPU-minutes."]}}